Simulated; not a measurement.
{"formula": "C15H13ClN2O2S", "space_group": "P-1", "property": "point defect", "of": {"defect": "C vacancy", "site": ["C", "2i", 0.2447, 0.9888, 0.4296]}, "method": {"name": "DD-RSH-CAM supercell at one k-point, with the atoms held where r²SCAN+rVV10 left them after a search in PBEsol, and corrected for its size", "program": "VASP 6.6.1, with our DFT code for the band gap and the permittivities, and pydefect 0.10.1 for the correction"}, "notes": ["Only the nearest neighbours are listed, so longer bonds may be left out.", "In our tests on nine oxides of Zn, Cd or main-group metals, DD-RSH-CAM's gap was always wider than the measured one, by 0.7 eV on average. So this gap may be too wide, and levels may lie nearer one edge or both than is given.", "The remaining notes are on the crystal's structure and ground state.", "In a crystal of molecules, the gap in r²SCAN+rVV10 was typically 35 to 45% narrower than by G₀W₀ in our tests."], "caution": "Some of these results are doubtful; see the notes after them.", "structure": {"cell": {"a": 6.081, "b": 9.97, "c": 11.435, "alpha": 93.91, "beta": 93.88, "gamma": 93.91}, "sites": [["C", "2i", 0.0003, 0.3663, 0.3024], ["C", "2i", 0.001, 0.6531, 0.095], ["C", "2i", 0.0222, 0.7863, 0.2815], ["C", "2i", 0.0585, 0.8861, 0.8179], ["C", "2i", 0.0874, 0.3122, 0.7986], ["C", "2i", 0.1236, 0.2, 0.1644], ["C", "2i", 0.1565, 0.3284, 0.2242], ["C", "2i", 0.1807, 0.7197, 0.6788], ["C", "2i", 0.2041, 0.7128, 0.0706], ["C", "2i", 0.2104, 0.8461, 0.7394], ["C", "2i", 0.2246, 0.8461, 0.2544], ["C", "2i", 0.2447, 0.9888, 0.4296], ["C", "2i", 0.318, 0.8081, 0.1502], ["C", "2i", 0.3467, 0.4242, 0.205], ["C", "2i", 0.3877, 0.405, 0.6821], ["H", "2i", 0.0198, 0.4657, 0.3484], ["H", "2i", 0.0503, 0.1862, 0.6378], ["H", "2i", 0.0921, 0.419, 0.9679], ["H", "2i", 0.0786, 0.9844, 0.8653], ["H", "2i", 0.0845, 0.0281, 0.4081], ["H", "2i", 0.2246, 0.9068, 0.4879], ["H", "2i", 0.2762, 0.6839, -0.0108], ["H", "2i", 0.2967, 0.6883, 0.6161], ["H", "2i", 0.3515, 0.9145, 0.7258], ["H", "2i", 0.3561, 0.0698, 0.4729], ["H", "2i", 0.3705, 0.4806, 0.3828], ["H", "2i", 0.3649, 0.4378, 0.8533], ["H", "2i", 0.4776, 0.8549, 0.1334], ["O", "2i", 0.3418, 0.9443, 0.3256], ["O", "2i", 0.4256, 0.4325, 0.1096], ["N", "2i", 0.2894, 0.3823, 0.7807], ["N", "2i", 0.4265, 0.5045, 0.304], ["S", "2i", 0.3069, 0.341, 0.5452], ["Cl", "2i", 0.3107, 0.1398, 0.0699]], "relaxed_in": "r²SCAN+rVV10", "starting_structure": "a measured one from the Crystallography Open Database"}, "values": {"host_band_gap_eV": 4.51, "stable_charges": [2, 0], "further_charges_may_be_stable": true, "transition_levels": [{"charges": "+2/0", "above_valence_band_eV": 0.02, "below_conduction_band_eV": 4.49}]}, "ground_state": {"method": "r²SCAN+rVV10", "program": "our DFT code", "energy_above_hull_meV_per_atom": 250, "magnetic_order": "none"}, "notes_on_the_results": {"notes": ["Charges from +2 to −2 were calculated, in a supercell of 136 atoms whose images lie 11.3 Å apart. There, at one mean-value k-point, away from Γ, VASP relaxed 16 defect structures with PBEsol, and then, with r²SCAN+rVV10, the best at each charge that the defect held. A relaxation stops, often at its first step in the second functional, once it is predicted to gain under 4 meV more in the first or 8 meV in the second, and that gain is counted. One that runs out of steps may have up to 50 meV left. The size correction (after Kumagai and Oba) uses a static permittivity of 2.9 to 4.2 by axis. Of two sites it is on the one that is lowest at a charge of 0, by 3.39 eV in PBEsol. Its other charges were started only there, and on another site its levels may differ. Of the 15 sites that C has, only three were calculated.", "VASP then ran DD-RSH-CAM on three of the defect's structures and on the perfect cell, with the atoms held. Those are the states that were stable in r²SCAN or might become so, and the hybrid hasn't tested any other charge. The valence-band top is the perfect cell's highest level, moved by r²SCAN's step from its k-point to the true top, and the gap of 4.5 eV is DD-RSH-CAM's by our DFT code. DD-RSH-CAM's share of exact exchange falls from 100% at short range to 32% at long range, which is the inverse of the crystal's electronic permittivity, and is half way between at 0.4 Å.", "As the Fermi level rises through the gap, the defect's charge seems to go from +2 to 0. (+2/0) lies 0.02 eV above the valence-band top and 4.49 eV below the conduction-band bottom. It takes more than one electron at once (negative U), and there the charge +1 lies 0.27 eV higher. No negative state was found to be stable in the gap.", "Counting from the valence-band top, the study from r²SCAN+rVV10's energies, in HSE06's gap of 3.1 eV, has no level in the gap.", "At a charge of 0, one H atom nearby moves 1.6 Å, into the empty site, and then has 1 H at 0.76 Å, while 2 other H atoms move 1.2 Å, and 4 atoms have between them formed 1 H–H bond of 0.76 Å and 1 H–O bond of 0.97 Å. At a charge of +2, one H atom nearby moves 1.9 Å away from the site, and then has 1 S at 1.38 Å, while 2 other H atoms move 1.2 to 1.8 Å, and 6 atoms have between them formed 1 H–H bond of 0.75 Å, 1 H–S bond of 1.38 Å and 1 O–S bond of 1.68 Å.", "At a charge of +1, DD-RSH-CAM leaves a force of 1.1 eV/Å, net of any in the perfect cell, on an atom of a localised state that misses being stable by 0.27 eV, so that state might gain up to some tenths of an eV by relaxing.", "It didn't settle on every site, so a lower one may have been missed. That near the valence-band top, and at so high a charge, (+2/0) may not lie in the gap at all, given the error of the correction for the cell's size.", "The study in r²SCAN has these doubts, which the hybrid hasn't tested. A separate search, for the crystal's doping limits, found this defect lower, with a formation energy at the valence-band top of 6.13 eV at a charge of −2, though perhaps on another site. So a stable charge or a level may be missing or wrong here."], "on_the_method": {"known_error": "This sort of defect wasn't checked systematically, but donors' levels deeper than 0.1 eV were 0.4 eV from measured ones on average, and anion vacancies' 0.2 eV."}}, "run_times": {"this_property": ["Our DFT code, r²SCAN DFPT permittivity and Born charges with their ground state (68 atoms, 24 k-points, further k-points of its own for the field's response): 31 s on 16 vCPUs (AMD EPYC).", "Our DFT code, RPA@r²SCAN dielectric matrix at one q-point with its ground state (68 atoms, 2 k-points, 2,871 empty bands, 100 eV screening cutoff): 3.7 min on 16 vCPUs (AMD EPYC).", "Our DFT code, DD-RSH-CAM single point (68 atoms, 16 k-points): 5.0 min on 32 vCPUs (Intel Xeon).", "Our DFT code, DD-RSH-CAM's screened stand-in single point with band energies (68 atoms, 16 k-points, bands at 1 k-point): 12 min on 32 vCPUs (Intel Xeon).", "Our DFT code, r²SCAN single point, 2 runs (68 atoms): 10 s (16 k-points) and 32 s (60 k-points) on 16 vCPUs (Intel Xeon).", "Our DFT code, r²SCAN single point with band energies, 3 runs (68 atoms): from 11 s (32 k-points, bands at 4 k-points) to 22 s (16 k-points, bands at 86 k-points) on 16 vCPUs (AMD EPYC), summing to 47 s.", "Our DFT code, HSE06 single point with band energies (68 atoms, 16 k-points, bands at 1 k-point): 6.8 min on 32 vCPUs (Intel Xeon).", "Our DFT code, r²SCAN DFPT Γ-point phonons, permittivity and Born charges with their ground state (68 atoms, 24 k-points, further k-points of its own for the field's response): 5.5 min on 16 vCPUs (Intel Xeon).", "pydefect, finite-size charge corrections, 17 runs: 2 to 4 s each on 4 vCPUs, summing to 50 s.", "Its runs, timed or not, include those on the perfect crystal, and the semilocal search for the defect's structures."]}}